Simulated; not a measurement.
{"formula": "Sr6In5Ga", "space_group": "Cmmm", "property": "Bader charges", "method": {"name": "r²SCAN, with Bader's analysis of the density", "program": "our DFT code", "known_error": "In our tests on over 100 crystals, our DFT code's and VASP's mean charges of an element differed by 0.01 e in the median, and by about 0.3 e at most, in perchlorates, where our DFT code's match a calculation with all the electrons."}, "notes": ["Sites are numbered by element in the order of the structure's list, and are given only where an element's atoms differ by 0.05 e or more.", "A Bader charge is not an oxidation state: in a salt it's usually smaller, and in an alloy it also counts how the atoms share the space.", "Our own script averages the atoms' charges, and gives any maximum of the density on a bond between two like atoms of a non-metal or metalloid to those atoms.", "Electrons between the atoms, as in an electride, count as an atom's unless the density has a maximum there."], "structure": {"cell": {"a": 5.694, "b": 17.088, "c": 8.061}, "sites": [["Sr", "4k", 0, 0, 0.2575], ["Sr", "8n", 0, 0.3366, 0.2532], ["In", "2b", 0.5, 0, 0], ["In", "4i", 0, 0.168, 0], ["In", "4j", 0, 0.1702, 0.5], ["Ga", "2c", 0.5, 0, 0.5]], "relaxed_in": "r²SCAN", "starting_structure": "a calculated one from the Alexandria database"}, "values": {"mean_charges_e": {"Sr": 1.28, "In": -1.26, "Ga": -1.33}, "charges_of_unlike_sites_e": {"In1": -1.3, "In2": -1.23, "In3": -1.28}, "mean_basin_volumes_Å3": {"Sr": 21.8, "In": 44.2, "Ga": 40.5}}, "ground_state": {"method": "r²SCAN", "program": "our DFT code", "energy_above_hull_meV_per_atom": 43, "magnetic_order": "none"}, "run_times": {"this_property": ["Our DFT code, r²SCAN single point with Bader charges (12 atoms, 216 k-points): 11 s on 16 vCPUs (AMD EPYC)."]}}